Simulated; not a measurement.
{"formula": "Au3Al2", "space_group": "Pnma", "property": "Mössbauer parameters", "of": {"nucleus": "197Au"}, "method": {"name": "r²SCAN", "program": "dft", "known_error": "Those of linear gold(I) were 11 to 38% too small, and those of square-planar gold(III) up to 1.9 mm/s off, most of all where the measured one is near zero."}, "notes": ["Spin–orbit coupling is left out, which can move the gradients at and beside Au. In our tests it moved some heavy elements' by next to nothing, and Bi's in Bi₂Se₃ by over half.", "The line was fitted to shifts from −1.47 to +2.45 mm/s, so one outside that range may be further off."], "caution": "Some of these results are doubtful; see the notes after them.", "structure": {"cell": {"a": 12.099, "b": 3.662, "c": 7.98}, "sites": [["Au", "4c", 0.0229, 0.25, 0.1265], ["Au", "4c", 0.1566, 0.25, 0.4424], ["Au", "4c", 0.1713, 0.25, 0.8182], ["Al", "4c", 0.2365, 0.25, 0.1296], ["Al", "4c", 0.4883, 0.25, 0.8535]], "relaxed_in": "r²SCAN", "starting_structure": "a guess, made by putting other elements into another crystal's structure, and relaxing or resizing it with learned potentials"}, "values": {"sites": {"Au1": {"isomer_shift_mm_per_s": null, "quadrupole_splitting_mm_per_s": -0.61, "Vzz_1e21_V_per_m2": -5.25, "asymmetry": 0.77, "Vzz_axis": "along c"}, "Au2": {"isomer_shift_mm_per_s": null, "quadrupole_splitting_mm_per_s": 1.42, "Vzz_1e21_V_per_m2": 13.2, "asymmetry": 0.31, "Vzz_axis": "along b"}, "Au3": {"isomer_shift_mm_per_s": null, "quadrupole_splitting_mm_per_s": 1.25, "Vzz_1e21_V_per_m2": 11.6, "asymmetry": 0.29, "Vzz_axis": "along b"}}}, "ground_state": {"method": "r²SCAN", "program": "dft", "energy_above_hull_meV_per_atom": 7, "magnetic_order": "none"}, "notes_on_the_results": {"notes": ["The parameters are for atoms at rest. Velocities are for the γ ray of 77.3 keV. The splitting has the sign of eQVzz, for the ground level's tabulated quadrupole moment Q of +547 mb (Stone, IAEA, INDC(NDS)-0833, 2021). A site's number counts its element's sites in the structure's order.", "At Au1 the isomer shift comes out as +2.94 mm/s.", "At Au1, a coarser mesh of k-points changes the quadrupole splitting by 0.03 mm/s.", "At Au2 the isomer shift comes out as +3.49 mm/s.", "At Au3 the isomer shift comes out as +2.49 mm/s.", "By Löwdin's projections in the DFT code, Au1's d orbitals hold 9.66 electrons, and dxy + dx²−y² − (dxz + dyz)/2 − dz² is +0.03, with z along the axis of Vzz; Au2's d orbitals hold 9.57 electrons, and dxy + dx²−y² − (dxz + dyz)/2 − dz² is −0.02, with z along the axis of Vzz; Au3's d orbitals hold 9.63 electrons, and dxy + dx²−y² − (dxz + dyz)/2 − dz² is −0.04, with z along the axis of Vzz. These counts move charge from anions to cations, so they compare only between sites with like neighbours, and to about 0.03 electron. A positive imbalance makes Vzz more positive, but uneven p orbitals, which aren't counted, often outweigh it.", "The isomer shift is against a source in Pt, from the density at the nucleus by a straight line that is fitted to the measured shifts of 12 sites. It misses those by nearly a fifth of their range, so the shift isn't given as a value.", "The remaining notes are on the crystal's structure and ground state.", "Learned potentials relaxed some other structures of this formula and put them higher, and DFT didn't calculate them, so one may still be lower."]}, "run_times": {"this_property": ["r²SCAN single point with electric field gradients (20 atoms, 520 k-points): 4.2 min on 4 vCPUs (Intel Xeon).", "r²SCAN single point with electric field gradients on a coarser k-mesh as a check (20 atoms, 240 k-points): 2.2 min on 4 vCPUs (Intel Xeon).", "r²SCAN single point (20 atoms, 240 k-points): 34 s on 16 vCPUs (Intel Xeon).", "Together these used 35 vCPU-minutes."]}}